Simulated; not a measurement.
{"formula": "PuPt", "space_group": "Cmcm", "property": "phonon-limited electrical resistivity", "method": {"name": "An attempt at harmonic phonons and their coupling to each spin's electrons by linear response in PBEsol, without spin–orbit coupling, and then at the Boltzmann equation with the spins held as they came out, whose result our own script scales to the converged plasma energies", "program": "dft", "known_error": "It leaves out magnons and disorder of the spins, and in our tests it gave 0.24 to 0.79 times the measured resistivities of seven magnets that are ordered at 300 K, and Fe's current a polarisation of 21%, against 77% measured in a film (arXiv:2412.20531), but no crystal in those tests has f electrons among its bands. Those runs had passed the checks that this one failed."}, "notes": ["Magnons and disorder of the spins are left out. They add to the resistivity and mix the two spins' currents, the more so the nearer the ordering temperature is, which isn't calculated here. PBEsol treats the f electrons of Pu as ordinary band electrons, which is wrong where they are nearly localised. Spin–orbit coupling, which mixes the spins, is left out too, and may matter with Pu and Pt.", "These numbers are for spins that are held in order, which can itself make directions differ. If the real crystal orders only below 300 K, or not at all, then at 300 K its current isn't polarised, and any disordered moments may scatter more than the phonons do.", "It's in PBEsol since we don't run r²SCAN's linear response on magnets.", "The remaining notes are on the crystal's structure and ground state.", "A partly filled 5f shell has several states in r²SCAN, and a calculation can end in one that is up to 0.1 eV per atom above the lowest, with another gap and another ranking of the magnetic orders. In our tests, r²SCAN's volumes for metals with moments on plutonium ran from 6% too small to 10% too large.", "The ground state's moments on plutonium are the spins alone, without the orbital moments that spin–orbit coupling brings. The real moments on plutonium, and their order, may be quite different, and in many such metals they vanish.", "DFT can miss strong correlation in the 5f bands of plutonium, so the real states at the Fermi level may be quite different.", "r²SCAN can give a metal moments that are too large, or that the real one lacks, and can choose the wrong order."], "caution": "Some of these results are doubtful; see the notes after them.", "structure": {"cell": {"a": 3.883, "b": 10.869, "c": 4.392}, "sites": [["Pu", "4c", 0, 0.1375, 0.25], ["Pt", "4c", 0, 0.4102, 0.25]], "relaxed_in": "r²SCAN", "starting_structure": "a calculated one from the Materials Project"}, "values": {"resistivity_300K_microohm_cm": null}, "measured": ["The measured Néel temperature is 44 K, with ferromagnetic or perhaps ferrimagnetic order below 19 K (Smith and Hill, Physica Status Solidi (b), 1974)."], "ground_state": {"method": "r²SCAN", "program": "dft", "energy_above_hull_meV_per_atom": 0, "magnetic_order": "antiferromagnetic", "kind_of_order_is_decided_in_this_method": false}, "notes_on_the_results": {"notes": ["No value is given. It is a semimetal or a poor metal, with a plasma energy of 1.47 eV and 5.69 states per eV per atom in PBEsol for both spins together, whose few or slow carriers depend too much on the functional and the mesh.", "The run's numbers follow all the same. They may be far off.", "The DFT code relaxed the crystal again in PBEsol, starting from the ground state's magnetic order, where its volume is 6.3% smaller and its cell's proportions change by 3%. The moments within its atoms' spheres are 3% below the ground state's. Linear response gave its harmonic phonons and their coupling to each spin's electrons, on a mesh that stands for a supercell 11 Å wide.", "With the spins held as they came out, the Boltzmann equation gives a perfect crystal 245 μΩ cm from phonons at 300 K, as the inverse of its mean conductivity. It is 190 along a, 446 along b and 212 along c. The mean free path, weighted by the current, is 0.823 nm. That is so short that a real crystal's resistivity would begin to saturate.", "Carriers, in PBEsol: those of each spin have a plasma energy of 1.04 eV and 2.84 states per eV per atom, with λ = 0.46 and λ_tr = 0.51. λ_tr counts each collision by how much it turns the current.", "The two spins conduct alike along every direction, so the current isn't polarised.", "By Drude's formula, the resistivity is scaled from the plasma energies on the Fermi surface's mesh to the converged ones. On half as many points along each axis of that mesh, it differs by up to 7%. For a spin that carries much of the current, the density of states on the mesh for the Fermi surface is 3% below the converged one, so λ is probably about as much too low. The phonons' own mesh wasn't refined. At q = (0, 0.5, 0), q = (0, 0.5, 0.5), q = (0.5, 0.5, 0) and q = (0.5, 0.5, 0.5) in the reciprocal axes of the cell that is given, where a distortion would double the magnetic cell, the phonons are merely interpolated, so an instability there could be missed.", "The remaining notes are on the crystal's structure and ground state.", "The magnetic order is undecided, since the lowest states are too close to rank with confidence.", "Spin–orbit coupling takes the ground state's density of states at the Fermi level from 0.85 to 1.10 per eV per atom. So large a change may come from a sharp peak, and is then unreliable."]}, "run_times": {"this_property": ["PBEsol single point, 2 runs (8 atoms, spin-polarised): 18 s (60 k-points) and 53 s (528 k-points) on 4 vCPUs (AMD EPYC).", "PBEsol relaxation (8 atoms, 210 k-points, spin-polarised, 9 steps): 67 s on 16 vCPUs (AMD EPYC).", "PBEsol DFPT electron–phonon coupling with its ground state and Boltzmann resistivity (8 atoms, 216 k-points, 8-point q-mesh, 4,096-point fine k- and q-mesh, spin-polarised): 57 min on 60 vCPUs (Intel Xeon).", "Together these used 57 vCPU-hours."]}}